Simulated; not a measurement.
{"formula": "Ca5CoO6", "space_group": "C2/m", "property": "lattice thermal conductivity", "of": {"temperature_K": 300}, "method": {"name": "the phonons' Boltzmann equation with three-phonon, four-phonon and isotope scattering but none by spins, and wave-like tunnelling between branches, on forces from r²SCAN+U", "program": "The DFT code, phono3py 4.13 and FourPhonon 1.3, with our own scripts for the force constants", "known_error": "In our test of r²SCAN near 300 K on 7 crystals with such strongly damped phonons, it was typically a factor of 1.4 from the measured value, and mostly too low. None of those was a metal or a magnet, or held hydrogen."}, "notes": ["The crystal is taken as perfectly ordered, and any mixing of its elements on one kind of site, as in a solid solution, would usually lower the conductivity, and greatly if their masses differ widely.", "The conductivity is a mean over directions, for the perfect lattice as it is at 0 K, whether or not that survives to this temperature.", "The force constants were fitted to the forces in 118 randomly displaced supercells, with Born charges found by perturbation theory with PBEsol+U, on the crystal as relaxed in that, with a U of 3.32 eV on Co.", "The forces are those of the ferromagnetic state that was calculated, at 0 K. Heat that the spins carry is left out, and so is their scattering of phonons. That scattering would lower the lattice's part, above all where the spins are disordered. In our test at 300 K, MnF₂, MnO and MnTe, and NiO and Fe₂O₃ with a U, came out at 0.7 to 1.4 times their measured conductivities, but Cr₂O₃ at 3.4 times.", "The strongest bonds set the cubic forces' share, which says little of a loosely held atom.", "The carriers' medians are weighted by the heat that each mode carries, and that of the free path needn't be the product of the other two. These medians follow whichever modes still carry the heat, so more scattering can raise them.", "Branches are counted from the lowest at each wavevector.", "The phonons' mesh has 810 wavevectors, and a listed mode's share of the heat is that of all its equivalent wavevectors together. The modes nearest Γ also stand for the longer waves that the mesh misses, so their shares, and those of the lowest frequencies, depend on the mesh. The four-phonon rates are sampled at random, so the lifetime and share of a mode that is scattered mostly that way can be far off.", "Tunnelling between branches is in the conductivity, and is left out of the shares of the heat and of the medians.", "This cell is nearly made up of copies of a smaller one, whose branches it folds together, so tunnelling's share isn't settled. In our test, on structures that a learned potential relaxed and with its forces, practically pure MgO, Si and AlN in cells of 16 to 64 atoms got 11 to 25% less conductivity than in their own cells, and up to 22% of it counted as tunnelling, against under 1%.", "An element's sites are numbered in the order in which the structure lists them.", "The heat capacity and the diffusivity too are the vibrations' alone.", "Wavevectors q are in the reciprocal axes of the conventional cell. After ≡ comes the shortest equivalent one.", "The remaining notes are on the crystal's structure and ground state.", "In our tests on oxides, the gap in r²SCAN with a U missed measured ones by 0.5 eV on average, and was about as often too wide as too narrow.", "r²SCAN+U can choose the wrong magnetic order, or give one to a crystal that really has none."], "caution": "Some of these results are doubtful; see the notes after them.", "structure": {"cell": {"a": 5.76, "b": 10.001, "c": 5.757, "beta": 109.44}, "sites": [["Ca", "2a", 0, 0, 0], ["Ca", "4g", 0, 0.3361, 0], ["Ca", "4h", 0, 0.1675, 0.5], ["Co", "2d", 0, 0.5, 0.5], ["O", "4i", 0.2593, 0, 0.7417], ["O", "8j", 0.2434, 0.3385, 0.7457]], "relaxed_in": "r²SCAN+U (U = 2.3 eV on Co)", "starting_structure": "a calculated one from the Alexandria database"}, "values": {"conductivity_W_per_m_K": 3.9, "conductivity_by_axis_W_per_m_K": {"a": 3.8, "b": 4.1, "c": 3.8}, "isotopically_pure_conductivity_W_per_m_K": 3.9, "conductivity_in_100_nm_grains_W_per_m_K": 2.8, "conductivity_by_axis_within_one_100_nm_grain_W_per_m_K": {"a": 2.9, "b": 2.6, "c": 2.8}, "frequency_below_which_heat_is_carried_in_100_nm_grains_cm-1": {"50%": 145, "90%": 369}, "percent_of_heat_by_the_lowest_three_branches_in_100_nm_grains": 49, "lattice_thermal_diffusivity_mm2_per_s": 1.5, "isochoric_heat_capacity_MJ_per_m3_K": 2.67, "heat_carriers": {"median_free_path_nm": 22, "median_speed_km_per_s": 4.2, "median_lifetime_ps": 4.4, "percent_of_heat_capacity_that_carries_half_the_heat": 0.35}, "frequency_below_which_heat_is_carried_cm-1": {"50%": 67, "90%": 325}, "percent_of_heat_by_frequency_cm-1": {"0 to 50": 27, "50 to 100": 35, "100 to 150": 4, "150 to 200": 10, "200 to 250": 6, "250 to 300": 6, "300 to 350": 5, "350 to 400": 2, "400 to 450": 2, "over 450": 3}, "percent_of_heat_by_branch": {"1": 10, "2": 39, "3": 16, "4": 2, "5": 2, "6": 3, "7 to 36": 29}, "modes_that_carry_the_most_heat": [{"branch": 2, "at": "q = (0, 1/5, 0)", "equivalent_wavevectors": 2, "frequency_cm-1": 30, "speed_km_per_s": 4.5, "lifetime_ps": 130, "percent_of_heat": 10.0}, {"branch": 3, "at": "q = (0, 0, 1/9)", "equivalent_wavevectors": 2, "frequency_cm-1": 53, "speed_km_per_s": 7.7, "lifetime_ps": 20, "percent_of_heat": 4.3}, {"branch": 2, "at": "q = (1/9, 0, −1/9)", "equivalent_wavevectors": 2, "frequency_cm-1": 36, "speed_km_per_s": 4.4, "lifetime_ps": 51, "percent_of_heat": 3.7}, {"branch": 2, "at": "q = (0, 1/5, 1/9)", "equivalent_wavevectors": 4, "frequency_cm-1": 43, "speed_km_per_s": 4.4, "lifetime_ps": 30, "percent_of_heat": 3.6}, {"branch": 1, "at": "q = (1/9, 0, −1/9)", "equivalent_wavevectors": 2, "frequency_cm-1": 36, "speed_km_per_s": 4.4, "lifetime_ps": 43, "percent_of_heat": 3.1}, {"branch": 3, "at": "q = (1/9, 0, 0)", "equivalent_wavevectors": 2, "frequency_cm-1": 52, "speed_km_per_s": 7.5, "lifetime_ps": 15, "percent_of_heat": 3.0}, {"branch": 2, "at": "q = (1/9, 1/5, 0)", "equivalent_wavevectors": 4, "frequency_cm-1": 43, "speed_km_per_s": 4.4, "lifetime_ps": 20, "percent_of_heat": 2.4}, {"branch": 2, "at": "q = (1/9, 1/5, 1/9)", "equivalent_wavevectors": 4, "frequency_cm-1": 58, "speed_km_per_s": 4.3, "lifetime_ps": 24, "percent_of_heat": 2.3}], "heat_capacity_weighted_anharmonic_linewidth_percent_of_frequency": 4.4, "that_linewidth_without_four_phonon_scattering_percent": 2.9, "cubic_forces_at_classical_thermal_displacements_percent_of_harmonic": 14, "four_phonon_percent_of_heat_carrying_phonons_scattering": 22, "tunnelling_percent_of_conductivity": null}, "ground_state": {"method": "r²SCAN+U", "program": "dft", "energy_above_hull_meV_per_atom": 39, "magnetic_order": "ferromagnetic", "kind_of_order_is_decided_in_this_method": false}, "notes_on_the_results": {"notes": ["The conductivity would be 30% higher without four-phonon scattering, and unchanged in the relaxation-time approximation.", "Our own correction for the longest sound waves, which phono3py's mesh samples poorly, gives 14% of the conductivity.", "The grains' walls are taken to scatter every phonon. The conductivity in grains includes 0.64 W/(m K) of tunnelling, which was calculated again with the walls' scattering added to the modes' widths. The values by axis within one grain include tunnelling.", "Tunnelling isn't calculated again for the mean values without four-phonon scattering and with one isotope of each element, but is held at 0.63 W/(m K).", "By the fitted force constants, the lowest optical mode at Γ is 109 cm⁻¹, with 71% of its kinetic energy on Co, 17% on O (14% on O2) and 13% on Ca; and the lowest mode of the waves that double the cell, at the zone-boundary point q = (1, 0, 0) ≡ (0, 1, 0), is 89 cm⁻¹, with 79% of its kinetic energy on Co and 16% on Ca. A mode can be low because its atoms are heavy, so these shares needn't show which atom is held most loosely.", "At 300 K its phonons are strongly damped. Heat then also shifts their frequencies, which is left out, and can change the value by a third or more.", "A separate calculation of its harmonic spectrum, by frozen waves, found no imaginary mode at its own wavevectors.", "The remaining notes are on the crystal's structure and ground state.", "The magnetic order is undecided, since the lowest states are too close to rank with confidence.", "The gap depends on the order: in r²SCAN+U and on the same k-points, another state, with opposed spins and no net moment, has a gap that is 0.14 eV wider."]}, "run_times": {"this_property": ["Drawing of randomly displaced supercells: 2 s on 4 vCPUs (AMD EPYC).", "r²SCAN+U single point, 116 runs (spin-polarised): from 16 s (36 atoms, 9 k-points) to 76 s (36 atoms, 12 k-points) on 16 vCPUs, summing to 64 min.", "r²SCAN+U single point, 6 runs (36 atoms, spin-polarised): from 20 s to 2.3 min (both of those: 6 k-points) on 4 vCPUs (AMD EPYC), summing to 5.2 min.", "PBEsol+U single point, 4 runs (12 atoms, spin-polarised): from 10 s to 17 s (both of those: 4×4×4 k-mesh) on 4 vCPUs (AMD EPYC), summing to 51 s.", "PBEsol+U search for the lowest filling of the orbitals, 2 runs (12 atoms, 3×3×3 k-mesh, spin-polarised, light settings): 6 to 51 s each on 4 vCPUs (AMD EPYC).", "PBEsol+U relaxation, 3 runs (12 atoms, spin-polarised): from 10 s (4×4×4 k-mesh, 5 steps) to 23 s (294 k-points, 2 steps) on 16 vCPUs (AMD EPYC), summing to 45 s.", "PBEsol+U single point with band energies, 3 runs (12 atoms, 294 k-points, spin-polarised): from 17 s (bands at 17 k-points) to 29 s (bands at 236 k-points) on 16 vCPUs (AMD EPYC), summing to 70 s.", "PBEsol+U DFPT permittivity and Born charges with their ground state (12 atoms, 120 k-points, further k-points of its own for the field's response, spin-polarised): 2.0 min on 16 vCPUs (AMD EPYC).", "phono3py and FourPhonon, phonon Boltzmann transport with three-phonon scattering and randomly sampled four-phonon processes, after a fit of force constants to given forces (12 atoms, 810 three-phonon q-points): 6.4 min on 16 vCPUs (AMD EPYC).", "Together these used 20 vCPU-hours."]}}